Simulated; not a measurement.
{"formula": "Cs2ThI5Cl", "space_group": "I4mm", "property": "spin–orbit splittings at the band edges", "method": {"name": "r²SCAN with spin–orbit coupling", "program": "dft", "known_error": "In our tests on 11 semiconductors with no atom heavier than tellurium, r²SCAN's split-off energies were typically 5% under the measured ones (in Carrier and Wei, arXiv:cond-mat/0403409), while its gaps are usually too narrow, and its spin splittings have had only one test against measurement (Sakano et al., arXiv:1205.3005)."}, "notes": ["The bands, and so the gap, were made self-consistent with spin–orbit coupling, with no atom moved.", "The remaining notes are on the crystal's structure and ground state.", "The gap of a halide in r²SCAN+rVV10 is typically 25 to 35% too narrow, by our tests.", "With spin–orbit coupling a gap in r²SCAN+rVV10 is usually too narrow, so it needn't be nearer the real one than the gap without."], "caution": "The crystal's structure or ground state is in some doubt; see the notes after the results.", "values": {"r²SCAN_gap_without_the_coupling_eV": 3.4, "r²SCAN_gap_with_the_coupling_eV": 3.15, "valence_top_at": "Γ", "conduction_bottom_at": "Γ", "valence_spin_splitting_meV": 0, "valence_spin_splitting_coefficient_α_eV_Å": 0.12, "conduction_spin_splitting_meV": 0, "conduction_spin_splitting_coefficient_α_eV_Å": "under 0.05"}, "structure": {"cell": {"a": 8.465, "c": 11.425}, "sites": [["Cs", "4b", 0, 0.5, 0], ["Th", "2a", 0, 0, 0.2431], ["I", "2a", 0, 0, 0.51], ["I", "8c", 0.2564, 0.2564, 0.2523], ["Cl", "2a", 0, 0, 0.0121]], "relaxed_in": "r²SCAN+rVV10", "starting_structure": "a calculated one from the Alexandria database"}, "ground_state": {"method": "r²SCAN+rVV10", "program": "dft", "energy_above_hull_meV_per_atom": 13, "magnetic_order": "none"}, "notes_on_the_results": {"notes": ["Without the coupling, the valence edge at Γ has three levels within 87 meV. With it, the second pair of levels there lies 66 meV lower than the first, and the third 400 meV lower. The closest fit to one threefold level has a split-off energy of 360 meV. That doesn't count as a value, since without the coupling another level lies 469 meV lower, and the coupling here may be strong enough to mingle the two.", "Without the coupling, the conduction edge isn't a threefold level that lies clear of the other bands, so it gets no split-off energy.", "Spins at the valence edge: the band's two branches lie within 1 meV of each other. Near Γ they part by 2αk, with a linear coefficient α of 0.12 eV Å across [0 0 1] and next to nothing along it. The two branches carry next to no spin.", "Spins at the conduction edge: the band's two branches lie within 1 meV of each other. Near Γ they have no splitting that is linear in k, or one with a coefficient under 0.05 eV Å. The fit gives about 0.007, which is too small to be resolved here.", "The remaining notes are on the crystal's structure and ground state.", "Another structure of this formula, one from our own calculations in space group Cm, lies 6 meV per atom below the crystal."]}, "run_times": {"this_property": ["r²SCAN single point, 2 runs (9 atoms): 8 s (3×3×3 k-mesh) and 21 s (5×5×5 k-mesh) on 4 vCPUs (Intel Xeon).", "r²SCAN single point with band energies, 2 runs (9 atoms, 3×3×3 k-mesh): 12 s (bands at 3 k-points) and 49 s (bands at 37 k-points) on 4 vCPUs (Intel Xeon).", "r²SCAN+SOC single point with band energies (9 atoms, 3×3×3 k-mesh, with a search for the band edges over many further k-points): 32 s on 16 vCPUs (Intel Xeon).", "Together these used 15 vCPU-minutes."]}}